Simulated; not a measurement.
{"formula": "Li2Zr2Ni2GaAl", "space_group": "P-4m2", "property": "Bader charges", "method": {"name": "r²SCAN, with Bader's analysis of the density", "program": "our DFT code", "known_error": "In our tests on over 100 crystals, our DFT code's and VASP's mean charges of an element differed by 0.01 e in the median, and by about 0.3 e at most, in perchlorates, where our DFT code's match a calculation with all the electrons."}, "notes": ["A Bader charge is not an oxidation state: in a salt it's usually smaller, and in an alloy it also counts how the atoms share the space.", "Our own script averages the atoms' charges, and gives any maximum of the density on a bond between two like atoms of a non-metal or metalloid to those atoms.", "The remaining notes are on the crystal's structure and ground state.", "In an intermetallic compound, boride, carbide or silicide of a transition metal, the gap in r²SCAN can be too wide as well as too narrow."], "structure": {"cell": {"a": 4.315, "c": 6.104}, "sites": [["Li", "2g", 0, 0.5, 0.2458], ["Zr", "1a", 0, 0, 0], ["Zr", "1c", 0.5, 0.5, 0.5], ["Ni", "2g", 0, 0.5, 0.7474], ["Ga", "1b", 0.5, 0.5, 0], ["Al", "1d", 0, 0, 0.5]], "relaxed_in": "r²SCAN", "starting_structure": "a calculated one from the Open Quantum Materials Database"}, "values": {"mean_charges_e": {"Li": 0.81, "Zr": 1.3, "Ni": -1.91, "Ga": -0.8, "Al": 0.39}, "mean_basin_volumes_Å3": {"Li": 3.0, "Zr": 15.4, "Ni": 21.1, "Ga": 19.9, "Al": 14.6}}, "ground_state": {"method": "r²SCAN", "program": "our DFT code", "energy_above_hull_meV_per_atom": 0, "magnetic_order": "none"}, "run_times": {"this_property": ["Our DFT code, r²SCAN single point with Bader charges (8 atoms, 360 k-points): 38 s on 4 vCPUs (Intel Xeon)."]}}